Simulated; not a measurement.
{"formula": "MnO(OH)", "space_group": "P2_1/c", "property": "magnetic ordering temperature, exchange couplings and magnons", "method": {"name": "r²SCAN+U (U = 1.7 eV on Mn) fit to collinear orders' energies, with a classical Monte Carlo", "program": "The DFT code and UppASD 6.0.2", "known_error": "On oxides and fluorides with a U it was mostly too low, and came within a quarter of the measured ordering temperature for 7 of 9 in our first test but only 1 of 11 in a second, where it gave 0.1 to 2 times the measured one, and it was far too high for a ferromagnetic iodide."}, "notes": ["These values belong to the calculated collinear order, which may well not be the real one, and another order would have others.", "The couplings are from the energies of collinear orders, with the relaxed crystal held. 27 runs were made, in cells of up to 32 atoms. The k-meshes have 36 to 72 points. The order's distortion, which is averaged out of the structure, is left out of these runs too. It lowers the calculated order, so the model can understate that order's stability and its ordering temperature.", "The model leaves out anisotropy, which can hold a collinear order against a small gain.", "The Curie–Weiss temperature is much rougher than an ordering temperature, and can have the wrong sign where couplings compete.", "A coupling's neighbours are the number of such pairs that an atom of its first site has, on average.", "With the same couplings, quantum spins S would have mean-field and Curie–Weiss temperatures (S + 1)/S times as large as these classical ones.", "With a U the couplings and magnons may still be too strong. Classical spins order too low, which can hide that in the temperature.", "The remaining notes are on the crystal's structure and ground state.", "In our tests on oxides, the gap in r²SCAN with a U missed measured ones by 0.5 eV on average, and was about as often too wide as too narrow.", "r²SCAN+U can choose the wrong magnetic order, or give one to a crystal that really has none."], "caution": "Some of these results are doubtful; see the notes after them.", "structure": {"cell": {"a": 5.308, "b": 5.3, "c": 5.315, "beta": 114.16}, "sites": [["Mn", "4e", 0.2362, 0.012, 0.2463], ["O", "4e", 0.1252, 0.1253, 0.8798], ["O", "4e", 0.3746, 0.6228, 0.1285], ["H", "4e", 0.2816, 0.5253, 0.2307]], "relaxed_in": "r²SCAN+U (U = 1.7 eV on Mn)", "starting_structure": "a measured one from the Crystallography Open Database"}, "values": {"neel_temperature_K": null, "mean_field_temperature_K": null, "curie_weiss_temperature_K": -152, "model_keeps_the_order": false, "magnon_bandwidth_meV": null, "mean_spins_with_what_they_induce_μB": {"Mn": 4.0}, "chief_couplings": [{"pair": "Mn–Mn", "distance_Å": 2.79, "neighbours": 1, "spins": "opposed", "J_meV": -34.0}, {"pair": "Mn–Mn", "distance_Å": 2.99, "neighbours": 1, "spins": "opposed", "J_meV": -7.2}, {"pair": "Mn–Mn", "distance_Å": 3.66, "neighbours": 4, "spins": "half opposed", "J_meV": 1.6}, {"pair": "Mn–Mn", "distance_Å": 3.84, "neighbours": 2, "spins": "half opposed", "J_meV": -1.9}, {"pair": "Mn–Mn", "distance_Å": 3.84, "neighbours": 2, "spins": "half opposed", "J_meV": -1.2}, {"pair": "Mn–Mn", "distance_Å": 4.37, "neighbours": 1, "spins": "parallel", "J_meV": 0.7}, {"pair": "Mn–Mn", "distance_Å": 4.55, "neighbours": 1, "spins": "parallel", "J_meV": 0.6}, {"pair": "Mn–Mn", "distance_Å": 5.51, "neighbours": 2, "spins": "half opposed", "J_meV": 0.36}, {"pair": "Mn–Mn", "distance_Å": 5.6, "neighbours": 2, "spins": "half opposed", "J_meV": 0.19}, {"pair": "Mn–Mn", "distance_Å": 5.77, "neighbours": 2, "spins": "parallel", "J_meV": -0.38}]}, "ground_state": {"method": "r²SCAN+U", "program": "dft", "energy_above_hull_meV_per_atom": 0, "magnetic_order": "antiferromagnetic"}, "notes_on_the_results": {"notes": ["They are fitted to E = −Σ J e·e over pairs of unit vectors, so a positive J favours parallel spins. There are 16 couplings, out to 5.8 Å, which take in those of longer bonds. Of the couplings, 5 are too small to tell from none, and taken as none. The fit misses the energies by 0.17 meV per spin, where those energies span 42 meV per spin.", "All of one atom's couplings add up to: Mn +41.7 meV. In such a sum each counts as positive where it favours this order. In the model, parallel spins lie 41 meV per spin above this order, with the structure held.", "Cooled in UppASD, the model ends in a spiral or canted state, 0.63 meV per spin below this order. That gain is 2.9% of the cooled state's energy. In that state the Mn–Mn pairs at 3.66 Å that are opposed in this order have a mean cosine of +0.02, and the Mn–Mn pairs at 3.84 Å that are parallel in this order have a mean cosine of −0.28.", "In a classical Monte Carlo (UppASD) the cooled state orders at 33 K, against 166 K in mean field. Since that state isn't the collinear order that was calculated, neither of its temperatures is given as a value.", "The remaining notes are on the crystal's structure and ground state.", "In its magnetic order, a distortion shifts atoms by up to 0.02 Å, which is averaged out in the structure that is given."]}, "run_times": {"this_property": ["r²SCAN+U single point, 24 runs (spin-polarised): from 9 s (16 atoms, 72 k-points) to 16 s (32 atoms, 36 k-points) on 16 vCPUs (AMD EPYC), summing to 4.5 min.", "r²SCAN+U single point, 3 runs (16 atoms, 72 k-points, spin-polarised): 14 to 20 s each on 4 vCPUs, summing to 52 s.", "UppASD, classical Heisenberg Monte Carlo temperature scan with the model's ground state (8 spins and 72 couplings per cell, supercells of some thousands of spins): 34 s on 16 vCPUs (Intel Xeon).", "Together these used 84 vCPU-minutes."]}}